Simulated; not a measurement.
{"series": "Guests put into the same voids of amorphous Zr₄₁Si₁₁N₄₈, in which only the guest changes", "guest": "W", "host": "amorphous Zr₄₁Si₁₁N₄₈", "what": "One extra W atom, put in turn into each cell's roomiest void and the roomiest that lies 4.5 Å or more from that, and the lowest way that was found out of the place in which it comes to rest. That can be the site of a host atom, which it has pushed away. These are single hops, often uphill or with neighbours moving too, and not a path across the film.", "method": "Plane-wave PAW DFT in our DFT code, in neutral cells at the host's own lattice, with a Gaussian smearing of 0.1 eV and no vibrational terms. r²SCAN relaxed the atoms to about 0.025 eV/Å, and ran climbing-image elastic bands to 0.06, at the one k-point (¼, ¼, ¼) and without the program's default test that a top has only one unstable direction. Its energies are single points with a search for lower electronic states, on a shifted 2×2×2 mesh, with a smooth cutoff centred on 510 eV, and are extrapolated to no smearing. PBEsol and RPBE have the same structures, scaled to the host's volume in that functional, with no relaxation or search of their own, so a very low barrier can come out negative. They start from r²SCAN's state, or for a foreign guest from V to Ni afresh, with a moment on it.", "search": "The learned potential PET-MAD-S 1.6 let the guest fall, up to six times, to any lower state that it found within 2 Å or behind a barrier under 0.3 eV. It then pulled it in up to 16 directions until it rested in a well 2 Å or more away, and relaxed up to six of those paths. r²SCAN ran up to four of the lowest. From r²SCAN's start, another learned potential then made bands to up to 32 points around the guest, and r²SCAN ran up to three of the lowest. Where r²SCAN met a lower start, both searches proposed again from there, for up to six rounds in all. r²SCAN's lowest band from the last start that moves the guest 1.8 Å or more is given, with any that ends in a well preferred.", "definitions": "The solution energy is the cell's with the guest, less the host's and that of an atom of the guest's element. Where the host relaxed to a lower state once the guest was taken out, that state is the reference (host_settled_by_eV). The barrier is the path's top over its start, and the top over the element is the sum of those two. Any settling of the glass along the path counts in its top and end. An element's reference is its crystal, relaxed in each functional: body-centred cubic W. A rate is (kT/h) exp(−barrier/kT), with that prefactor assumed, for a guest that is already at the start. It ignores the hop back, and so is no rate of diffusion. Neighbours lie within 0.45 Å of the sum of the two covalent radii. Charges and volumes are Bader's, and are null where the program warned of unstable basins at or beside the guest, and for Be, whose charges proved erratic. Moments are Hirshfeld's, and in a host that is otherwise no magnet a small one on the cell alone may be an artefact. atoms_near lists those within 3.6 Å of the guest, by their x, y and z from it in Å. band is at the one k-point, and gives each image's distance of the guest from its start in Å, and its energy in eV. Of the other bands, an unfinished one was usually stopped as too high, so its top is no saddle, and one to no well ends under 0.05 eV below its top. band's_warnings are the program's own codes. estimated_change_at_a_relaxed_volume_eV comes from the pressures and the bulk modulus, and isn't included in any value.", "lab_check": "This missed its check. It rests on three loose measurements of Cu's activation energy, with a mark of 25% on average. The last probably includes the energy of solution, and our mean top over the element is 58% under it. We found no value that we could use for amorphous Ta–N, Ta–Si–N, Ti–Si–N, W–N or a carbide. In 32 scored cases in metallic glasses the same barrier was on average 53% off, and too low in all. So these single hops' barriers and rates shouldn't be taken for those of long-range diffusion. No solution energy was checked.", "known_errors": "Sites differ, so in nitrides and carbides a case's mean solution energy has a standard error of about 0.24 eV (34% of its typical size), and its mean barrier one of 0.23 eV (18%). In other hosts those are 0.16 eV (26%) and 0.18 eV (16%). A missed path leaves a barrier too high, and a missed site leaves a solution energy too high and usually its barrier too low. A settling of the glass that no run exposed counts as binding, and leaves a solution energy too low. The later rounds of the search lowered the first round's top by over 0.1 eV in 161 of 791 voids. In 5% of hops the motion across the top is chiefly the host's, so the barrier of the guest's own step may differ. In 15 cases, a search twice as hard from another seed moved 90 solution energies by a mean of 0.24 eV (31% of their mean size): 22 down and 14 up by over 0.1 eV, and at worst by 2.0. It moved 88 barriers by a mean of 0.29 eV (22% of their mean size): 22 down and 24 up by over 0.1 eV, and at worst by 2.5. It moved those 15 cases' mean barriers by a mean of 0.16 eV (12% of their mean size). Going from the one k-point to the mesh moved 1309 barriers of voids and vacancies by a mean of 0.05 eV (5% of their mean size), and a 3×3×3 mesh then moved 16 voids' barriers by a mean of 0.02 eV (1% of their mean size). VASP's r²SCAN, on the same structures, differed from 23 barriers by a mean of 0.005 eV (0.5% of their mean size). The test of a top's order left 13 voids' barriers unchanged, 12 of them in metallic glasses. Three more, in trial cells of nitrides, gave no comparison, as the repeat found a lower start. No larger cell was tried.", "the_host": {"cells": "3 periodic cells with no surface, chosen from four or five for a low energy and no strong Bragg peak, though so small a cell can be partly ordered or demixed. Learned potentials quenched them from the melt (NEP89, under 1 GPa, at about 100 and 500 K/ps; PET-MAD-S 1.6 at about 200 K/ps), with springs to keep hot anions from pairing. The learned PET-MAD-S 1.6 annealed each briefly and kept whichever of 430 or more local disturbances, swaps of unlike atoms among them, lowered it, and r²SCAN relaxed it to about zero stress. Such a glass can still settle further, and a deposited film can be more porous, less pure or crystalline.", "atoms_in_a_cell": {"N": 54, "Si": 12, "Zr": 46}, "in_r²SCAN_without_spin": {"density_g_cm3": 5.44, "one_cell's_rough_bulk_modulus_GPa": 140, "states_at_the_Fermi_level_per_eV_and_atom": 0.15}}, "over_the_voids": {"solution_energy_eV": {"count": 6, "mean": {"r²SCAN": 1.75, "PBEsol": 1.11, "RPBE": 1.67}, "r²SCAN's_range": [1.16, 2.84], "r²SCAN's_standard_error": 0.26, "methods'_agreement_beyond_0.05_eV": {"on_each_member's_sign": {"agree": 6, "disagree": 0}, "on_each_pair's_order": {"agree": 13, "disagree": 1, "too_close_to_tell": 1}}}, "barrier_eV": {"count": 6, "mean": {"r²SCAN": 1.44, "PBEsol": 1.48, "RPBE": 1.39}, "r²SCAN's_range": [0.87, 1.76], "r²SCAN's_standard_error": 0.13, "methods'_agreement_beyond_0.05_eV": {"on_each_member's_sign": {"agree": 6, "disagree": 0}, "on_each_pair's_order": {"agree": 9, "disagree": 4, "too_close_to_tell": 2}}}, "top_over_the_element_eV": {"count": 6, "mean": {"r²SCAN": 3.19, "PBEsol": 2.59, "RPBE": 3.06}, "r²SCAN's_range": [2.33, 4.39], "r²SCAN's_standard_error": 0.32, "methods'_agreement_beyond_0.05_eV": {"on_each_member's_sign": {"agree": 6, "disagree": 0}, "on_each_pair's_order": {"agree": 14, "disagree": 1}}}}, "voids": [{"cell": 1, "solution_energy_eV": {"r²SCAN": 2.84, "PBEsol": 2.08, "RPBE": 2.84}, "barrier_eV": {"r²SCAN": 1.55, "PBEsol": 1.62, "RPBE": 1.43}, "top_over_the_element_eV": {"r²SCAN": 4.39, "PBEsol": 3.69, "RPBE": 4.27}, "end_over_start_eV": {"r²SCAN": 1.08, "PBEsol": 1.44, "RPBE": 0.96}, "log10_of_the_hop's_rate_per_s": {"100 °C": {"r²SCAN": -8.1, "PBEsol": -8.9, "RPBE": -6.4, "spread": 2.5}, "400 °C": {"r²SCAN": 1.5, "PBEsol": 1.1, "RPBE": 2.5, "spread": 1.4}}, "in_r²SCAN": {"start's_distance_from_the_void_Å": 0.9, "at_the_start": {"neighbours": {"N": {"count": 5, "shortest_Å": 2.13, "mean_Å": 2.23}, "Zr": {"count": 8, "shortest_Å": 2.69, "mean_Å": 3.0}}, "charge_e": 0.66, "volume_Å³": 19.1, "moment_μB": 0.0, "atoms_near": "N 0.68 -1.05 1.73; N -1.26 1.55 0.83; N 1.64 -1.29 -0.73; N -1.69 -1.31 0.77; N -1.32 0.11 -1.95; Zr 0.09 -2.68 0.23; Zr -0.93 0.24 2.61; Zr 0.32 -1.14 -2.57; Zr -1.76 2.03 -1.28; Zr -2.58 -1.41 -1.01; Zr 2.80 0.48 -1.35; Zr 2.73 -0.76 1.52; N -1.00 -2.66 -1.66; Zr 0.29 3.09 1.13"}, "host_atoms_displaced_over_1_Å_at_the_start": {}, "rise_in_the_cell's_pressure_on_insertion_GPa": 0.01, "estimated_change_at_a_relaxed_volume_eV": {"solution_energy": 0.0, "barrier": 0.0}, "at_the_top": {"neighbours": {"N": {"count": 4, "shortest_Å": 2.11, "mean_Å": 2.36}, "Si": {"count": 1, "shortest_Å": 2.69, "mean_Å": 2.69}, "Zr": {"count": 6, "shortest_Å": 2.79, "mean_Å": 3.02}}, "charge_e": 0.57, "volume_Å³": 19.9, "moment_μB": 0.3, "cell's_moment_μB": 0.7, "moment's_size_in_each_method_μB": {"r²SCAN": 0.3, "PBEsol": 0.0, "RPBE": 0.1}, "atoms_near": "N -0.21 -1.78 1.11; N -2.20 0.65 0.04; N 2.36 0.12 -0.29; N 0.62 -2.03 -1.59; Si -0.22 0.90 2.53; Zr 1.87 -1.90 0.80; Zr -1.16 2.52 0.43; Zr -2.16 -0.86 1.59; Zr 1.88 -0.46 -2.31; N 1.12 3.11 0.00; Zr -2.52 0.83 -2.03; Zr -0.91 -3.22 -0.47; N -1.39 2.69 -1.79"}, "moving_most_across_the_top": "the guest", "at_the_end": {"neighbours": {"N": {"count": 3, "shortest_Å": 2.16, "mean_Å": 2.29}, "Si": {"count": 2, "shortest_Å": 2.42, "mean_Å": 2.72}, "Zr": {"count": 6, "shortest_Å": 2.66, "mean_Å": 3.02}}, "charge_e": 0.21, "volume_Å³": 20.8, "moment_μB": 0.6, "cell's_moment_μB": 0.6, "moment's_size_in_each_method_μB": {"r²SCAN": 0.6, "PBEsol": 0.0, "RPBE": 0.3}}, "jump_Å": 2.61, "neighbours_left_behind": 8, "other_atoms_that_moved_over_1_Å": [], "band": [[0.0, 0.0], [0.3, 0.54], [0.7, 0.61], [1.0, 1.06], [1.7, 1.59], [2.2, 1.23], [2.4, 1.29], [2.6, 1.19]], "other_bands'_tops_eV": ["1.59", "1.96", "1.88 (unfinished)", "1.95 (unfinished)", "1.96 (unfinished)", "1.71 (unfinished)"], "moved_with_spin": false, "rise_in_the_cell's_pressure_from_start_to_top_GPa": 0.16}}, {"cell": 1, "solution_energy_eV": {"r²SCAN": 2.13, "PBEsol": 1.78, "RPBE": 2.15}, "barrier_eV": {"r²SCAN": 1.59, "PBEsol": 1.34, "RPBE": 1.54}, "top_over_the_element_eV": {"r²SCAN": 3.72, "PBEsol": 3.11, "RPBE": 3.69}, "end_over_start_eV": {"r²SCAN": 0.36, "PBEsol": -0.05, "RPBE": 0.16}, "log10_of_the_hop's_rate_per_s": {"100 °C": {"r²SCAN": -8.6, "PBEsol": -5.2, "RPBE": -7.9, "spread": 3.4}, "400 °C": {"r²SCAN": 1.2, "PBEsol": 3.1, "RPBE": 1.6, "spread": 1.9}}, "host_settled_by_eV": {"r²SCAN": 0.08}, "in_r²SCAN": {"start's_distance_from_the_void_Å": 1.8, "at_the_start": {"neighbours": {"N": {"count": 3, "shortest_Å": 2.08, "mean_Å": 2.18}, "Si": {"count": 2, "shortest_Å": 2.39, "mean_Å": 2.58}, "Zr": {"count": 6, "shortest_Å": 2.73, "mean_Å": 3.11}}, "charge_e": 0.18, "volume_Å³": 20.8, "moment_μB": 0.0, "atoms_near": "N 1.72 0.85 0.79; N -1.72 -0.06 -1.37; N 0.61 -1.41 -1.67; Si -1.09 -0.90 1.93; Zr 2.57 -0.71 -0.58; Si -0.59 -0.61 -2.64; Zr 0.13 2.31 1.60; Zr -1.39 -2.43 -0.52; Zr -2.61 1.25 0.27; N 2.69 -2.23 0.73"}, "host_atoms_displaced_over_1_Å_at_the_start": {"Zr": 1}, "rise_in_the_cell's_pressure_on_insertion_GPa": 0.63, "estimated_change_at_a_relaxed_volume_eV": {"solution_energy": -0.01, "barrier": 0.01}, "at_the_top": {"neighbours": {"N": {"count": 2, "shortest_Å": 2.12, "mean_Å": 2.23}, "Si": {"count": 1, "shortest_Å": 2.32, "mean_Å": 2.32}, "Zr": {"count": 8, "shortest_Å": 2.73, "mean_Å": 3.23}}, "charge_e": -0.19, "volume_Å³": 23.0, "moment_μB": 0.0, "atoms_near": "N 1.85 0.95 -0.39; Si -0.86 -1.66 1.37; N -1.35 1.84 0.50; Zr -0.77 -2.16 -1.49; Zr 0.60 2.72 0.58; N -1.33 -0.04 -2.55; Zr -2.53 1.10 -1.07; Zr 2.46 -0.75 -1.72; N 1.28 1.95 2.35; Zr 1.59 -2.94 0.66; Zr -2.63 0.56 2.13; Zr 3.02 0.93 1.69"}, "moving_most_across_the_top": "the guest", "at_the_end": {"neighbours": {"N": {"count": 3, "shortest_Å": 1.99, "mean_Å": 2.15}, "Si": {"count": 1, "shortest_Å": 2.37, "mean_Å": 2.37}, "Zr": {"count": 7, "shortest_Å": 2.69, "mean_Å": 3.09}}, "charge_e": 0.24, "volume_Å³": 22.0, "moment_μB": 0.0}, "jump_Å": 2.21, "neighbours_left_behind": 5, "other_atoms_that_moved_over_1_Å": ["Zr 1.1"], "band": [[0.0, 0.0], [0.2, 0.6], [0.5, 0.79], [1.0, 1.17], [1.3, 1.61], [2.1, 0.97], [2.2, 0.31]], "other_bands'_tops_eV": ["2.17", "2.03 (unfinished)", "2.07 (unfinished)", "2.23 (unfinished)", "2.44 (unfinished)"], "moved_with_spin": false, "rise_in_the_cell's_pressure_from_start_to_top_GPa": -0.42}}, {"cell": 2, "solution_energy_eV": {"r²SCAN": 1.47, "PBEsol": 0.84, "RPBE": 1.31}, "barrier_eV": {"r²SCAN": 0.87, "PBEsol": 0.83, "RPBE": 0.97}, "top_over_the_element_eV": {"r²SCAN": 2.33, "PBEsol": 1.67, "RPBE": 2.28}, "end_over_start_eV": {"r²SCAN": 0.33, "PBEsol": 0.42, "RPBE": 0.53}, "log10_of_the_hop's_rate_per_s": {"100 °C": {"r²SCAN": 1.2, "PBEsol": 1.7, "RPBE": -0.2, "spread": 1.9}, "400 °C": {"r²SCAN": 6.7, "PBEsol": 6.9, "RPBE": 5.9, "spread": 1.0}}, "in_r²SCAN": {"start's_distance_from_the_void_Å": 1.7, "at_the_start": {"neighbours": {"N": {"count": 3, "shortest_Å": 2.06, "mean_Å": 2.15}, "Si": {"count": 2, "shortest_Å": 2.44, "mean_Å": 2.5}, "Zr": {"count": 6, "shortest_Å": 2.74, "mean_Å": 3.06}}, "charge_e": 0.72, "volume_Å³": 17.4, "moment_μB": 0.0, "atoms_near": "N -2.04 0.18 -0.17; N 0.45 -0.24 -2.09; N -0.46 -2.16 0.32; Si 2.03 -1.15 0.70; Si 0.67 2.41 0.58; Zr -0.95 1.61 -2.00; Zr 2.40 0.63 -1.34; Zr 0.60 -2.37 -1.47; Zr -2.36 -1.66 1.15; Zr -2.29 1.97 0.97"}, "host_atoms_displaced_over_1_Å_at_the_start": {}, "rise_in_the_cell's_pressure_on_insertion_GPa": 0.75, "estimated_change_at_a_relaxed_volume_eV": {"solution_energy": -0.02, "barrier": 0.02}, "at_the_top": {"neighbours": {"N": {"count": 2, "shortest_Å": 2.1, "mean_Å": 2.11}, "Si": {"count": 2, "shortest_Å": 2.38, "mean_Å": 2.44}, "Zr": {"count": 7, "shortest_Å": 2.88, "mean_Å": 3.26}}, "charge_e": 0.51, "volume_Å³": 18.5, "moment_μB": 0.0, "atoms_near": "N -1.63 -0.11 -1.32; N -1.01 -1.25 1.37; Si 1.32 -1.75 -0.92; Si 1.20 1.92 -1.05; Zr -2.30 1.68 -0.42; N -0.24 -2.70 -1.17; Zr -2.19 -2.07 -0.36; N 2.19 -0.80 2.05; Zr -0.05 -0.41 3.11; N -0.24 1.66 2.67; Zr 3.10 0.83 0.52; Zr -0.74 0.93 -3.18; Zr 0.36 3.20 1.46; Zr 2.33 0.04 -2.71"}, "moving_most_across_the_top": "the guest", "at_the_end": {"neighbours": {"N": {"count": 3, "shortest_Å": 2.06, "mean_Å": 2.28}, "Si": {"count": 2, "shortest_Å": 2.48, "mean_Å": 2.52}, "Zr": {"count": 7, "shortest_Å": 2.73, "mean_Å": 3.21}}, "charge_e": 0.55, "volume_Å³": 17.6, "moment_μB": 0.0}, "jump_Å": 1.98, "neighbours_left_behind": 4, "other_atoms_that_moved_over_1_Å": ["Si 1.0"], "band": [[0.0, 0.0], [0.4, 0.38], [0.6, 0.18], [0.9, 0.21], [1.1, 0.28], [1.6, 0.86], [1.9, 0.55], [2.0, 0.33]], "other_bands'_tops_eV": ["2.10 (unfinished)", "2.49 (unfinished)"], "proposed_paths_that_gave_no_band": 1, "moved_with_spin": false, "rise_in_the_cell's_pressure_from_start_to_top_GPa": -0.92}}, {"cell": 2, "solution_energy_eV": {"r²SCAN": 1.64, "PBEsol": 0.78, "RPBE": 1.4}, "barrier_eV": {"r²SCAN": 1.76, "PBEsol": 2.18, "RPBE": 1.73}, "top_over_the_element_eV": {"r²SCAN": 3.4, "PBEsol": 2.96, "RPBE": 3.13}, "end_over_start_eV": {"r²SCAN": 1.34, "PBEsol": 1.45, "RPBE": 1.34}, "log10_of_the_hop's_rate_per_s": {"100 °C": {"r²SCAN": -10.9, "PBEsol": -16.6, "RPBE": -10.5, "spread": 6.1}, "400 °C": {"r²SCAN": 0.0, "PBEsol": -3.2, "RPBE": 0.2, "spread": 3.4}}, "in_r²SCAN": {"start's_distance_from_the_void_Å": 1.7, "at_the_start": {"neighbours": {"N": {"count": 4, "shortest_Å": 1.94, "mean_Å": 2.15}, "Si": {"count": 1, "shortest_Å": 2.65, "mean_Å": 2.65}, "Zr": {"count": 5, "shortest_Å": 2.94, "mean_Å": 3.06}}, "charge_e": 1.32, "volume_Å³": 16.2, "moment_μB": 0.0, "atoms_near": "N -0.65 -0.75 -1.66; N 1.14 1.44 -0.64; N -1.73 0.76 0.98; N -0.87 -2.32 0.79; Si 0.79 -0.73 2.42; Zr 0.11 -2.73 -1.08; Zr -2.74 -0.54 -1.07; Zr -1.58 2.52 -0.51; Zr 0.00 1.82 2.44; Zr -2.17 -1.25 2.19; Si 2.12 1.33 -2.30; Si 1.51 3.08 0.06; N 0.06 3.32 0.96"}, "host_atoms_displaced_over_1_Å_at_the_start": {"N": 1, "Si": 1}, "rise_in_the_cell's_pressure_on_insertion_GPa": 0.24, "estimated_change_at_a_relaxed_volume_eV": {"solution_energy": 0.0, "barrier": -0.03}, "at_the_top": {"neighbours": {"N": {"count": 3, "shortest_Å": 1.88, "mean_Å": 2.17}, "Si": {"count": 2, "shortest_Å": 2.61, "mean_Å": 2.88}, "Zr": {"count": 7, "shortest_Å": 3.01, "mean_Å": 3.41}}, "charge_e": 1.17, "volume_Å³": 17.8, "moment_μB": 0.4, "cell's_moment_μB": 0.5, "moment's_size_in_each_method_μB": {"r²SCAN": 0.4, "PBEsol": 0.0, "RPBE": 0.0}, "atoms_near": "N 0.74 1.65 -0.50; N -1.40 -0.47 -1.19; Si -0.13 -0.65 2.52; N 0.88 -2.58 0.06; Zr -1.04 -2.67 -0.92; Si 1.33 1.60 -2.37; Zr 2.31 -1.60 1.44; Zr -1.01 1.84 2.43; N -2.82 1.04 1.32; N 3.18 -0.68 -0.46; Si 0.67 3.29 0.22; N -2.04 -2.50 1.04; N 0.34 -1.86 -2.94; Zr 2.15 -2.13 -1.80; Zr 3.22 1.30 0.62"}, "moving_most_across_the_top": "the guest", "at_the_end": {"neighbours": {"N": {"count": 5, "shortest_Å": 1.94, "mean_Å": 2.22}, "Si": {"count": 1, "shortest_Å": 2.6, "mean_Å": 2.6}, "Zr": {"count": 7, "shortest_Å": 2.82, "mean_Å": 3.25}}, "charge_e": 1.47, "volume_Å³": 15.2, "moment_μB": 0.0}, "jump_Å": 1.99, "neighbours_left_behind": 7, "other_atoms_that_moved_over_1_Å": [], "band": [[0.0, 0.0], [0.1, 0.08], [0.6, 0.89], [1.0, 1.91], [1.3, 1.79], [1.8, 1.8], [1.9, 1.45], [2.0, 1.5]], "band's_warnings": ["neb_end_point"], "other_bands'_tops_eV": ["1.91", "2.15", "2.11 (unfinished)", "2.18 (unfinished)", "2.38 (unfinished)"], "moved_with_spin": false, "rise_in_the_cell's_pressure_from_start_to_top_GPa": 0.79}}, {"cell": 3, "solution_energy_eV": {"r²SCAN": 1.16, "PBEsol": 0.59, "RPBE": 1.13}, "barrier_eV": {"r²SCAN": 1.58, "PBEsol": 1.22, "RPBE": 1.43}, "top_over_the_element_eV": {"r²SCAN": 2.75, "PBEsol": 1.81, "RPBE": 2.56}, "end_over_start_eV": {"r²SCAN": 0.74, "PBEsol": 0.54, "RPBE": 0.7}, "log10_of_the_hop's_rate_per_s": {"100 °C": {"r²SCAN": -8.5, "PBEsol": -3.6, "RPBE": -6.4, "spread": 4.9}, "400 °C": {"r²SCAN": 1.3, "PBEsol": 4.0, "RPBE": 2.4, "spread": 2.7}}, "host_settled_by_eV": {"r²SCAN": 0.12}, "in_r²SCAN": {"start's_distance_from_the_void_Å": 1.6, "at_the_start": {"neighbours": {"N": {"count": 3, "shortest_Å": 1.96, "mean_Å": 2.02}, "Si": {"count": 3, "shortest_Å": 2.47, "mean_Å": 2.66}, "Zr": {"count": 7, "shortest_Å": 2.73, "mean_Å": 3.25}}, "charge_e": 0.88, "volume_Å³": 16.5, "moment_μB": 0.0, "cell's_moment_μB": 0.5, "atoms_near": "N -0.19 -0.21 1.94; N 1.18 -0.64 -1.50; N -1.65 -0.88 -0.96; Si 0.28 2.45 -0.19; Si 2.47 0.07 -0.34; Zr -2.19 1.28 -1.03; Si -1.15 -1.59 2.29; Zr -1.32 1.80 2.23; Zr 1.36 1.44 -2.46; Zr 1.84 0.92 2.47; Zr -0.61 -1.35 -2.86; N -3.09 1.50 0.88; Zr 2.02 -2.67 -1.20; N -1.16 -3.10 1.35"}, "host_atoms_displaced_over_1_Å_at_the_start": {"N": 1}, "rise_in_the_cell's_pressure_on_insertion_GPa": 0.74, "estimated_change_at_a_relaxed_volume_eV": {"solution_energy": -0.04, "barrier": 0.04}, "at_the_top": {"neighbours": {"N": {"count": 3, "shortest_Å": 1.94, "mean_Å": 2.0}, "Si": {"count": 2, "shortest_Å": 2.71, "mean_Å": 2.93}, "Zr": {"count": 7, "shortest_Å": 2.86, "mean_Å": 3.36}}, "charge_e": 1.36, "volume_Å³": 16.6, "moment_μB": 0.0, "atoms_near": "N 1.03 -0.36 1.60; N -0.50 -1.19 -1.49; N -1.61 0.82 1.06; Si 1.67 2.13 -0.08; Zr -0.92 2.70 -0.08; Zr -0.02 1.31 2.72; N 2.58 -0.97 -1.25; N -2.06 1.50 -1.70; Zr -1.79 -2.52 -0.47; Si 0.58 -1.78 2.53; Zr -1.75 -0.11 -2.95; Zr 1.17 -1.74 -2.78"}, "moving_most_across_the_top": "the guest", "at_the_end": {"neighbours": {"N": {"count": 4, "shortest_Å": 1.98, "mean_Å": 2.03}, "Si": {"count": 1, "shortest_Å": 2.64, "mean_Å": 2.64}, "Zr": {"count": 7, "shortest_Å": 2.81, "mean_Å": 3.13}}, "charge_e": 1.26, "volume_Å³": 14.9, "moment_μB": 0.0, "cell's_moment_μB": 0.3}, "jump_Å": 2.61, "neighbours_left_behind": 6, "other_atoms_that_moved_over_1_Å": ["Zr 2.0", "N 1.9", "Zr 1.7", "N 1.5", "Si 1.4", "Zr 1.2", "N 1.2", "N 1.0", "N 1.0", "N 1.0"], "band": [[0.0, 0.0], [0.3, 0.61], [0.3, 0.71], [0.4, 0.38], [0.5, 0.55], [0.7, 0.61], [1.6, 1.63], [2.2, 1.25], [2.3, 1.26], [2.4, 1.02], [2.6, 0.78]], "other_bands'_tops_eV": ["2.46", "2.70", "2.16 (unfinished)", "2.29 (unfinished)", "2.88 (unfinished)"], "moved_with_spin": false, "rise_in_the_cell's_pressure_from_start_to_top_GPa": -1.0}}, {"cell": 3, "took_the_site_of_a_host_atom": "Si", "solution_energy_eV": {"r²SCAN": 1.25, "PBEsol": 0.58, "RPBE": 1.2}, "barrier_eV": {"r²SCAN": 1.3, "PBEsol": 1.73, "RPBE": 1.25}, "top_over_the_element_eV": {"r²SCAN": 2.56, "PBEsol": 2.31, "RPBE": 2.45}, "end_over_start_eV": {"r²SCAN": 0.72, "PBEsol": 0.74, "RPBE": 0.6}, "log10_of_the_hop's_rate_per_s": {"100 °C": {"r²SCAN": -4.7, "PBEsol": -10.4, "RPBE": -4.0, "spread": 6.4}, "400 °C": {"r²SCAN": 3.4, "PBEsol": 0.2, "RPBE": 3.8, "spread": 3.6}}, "in_r²SCAN": {"start's_distance_from_the_void_Å": 2.7, "at_the_start": {"neighbours": {"N": {"count": 2, "shortest_Å": 1.98, "mean_Å": 2.06}, "Si": {"count": 2, "shortest_Å": 2.47, "mean_Å": 2.51}, "Zr": {"count": 6, "shortest_Å": 2.89, "mean_Å": 3.03}}, "charge_e": 0.21, "volume_Å³": 20.9, "moment_μB": 0.0, "atoms_near": "N -0.65 -0.92 -1.63; N 1.40 1.28 0.99; Si -1.99 -0.17 1.46; Si 0.50 -2.28 1.02; Zr 2.58 1.08 -0.71; Zr 0.02 1.01 2.72; Zr 1.55 -1.80 -1.68; Zr -2.65 0.35 -1.54; Zr -1.92 2.50 0.55; Zr -2.09 -2.44 -0.21; N 2.24 0.12 -2.64"}, "host_atoms_displaced_over_1_Å_at_the_start": {"N": 2, "Si": 2}, "rise_in_the_cell's_pressure_on_insertion_GPa": 0.17, "estimated_change_at_a_relaxed_volume_eV": {"solution_energy": 0.0, "barrier": -0.09}, "at_the_top": {"neighbours": {"N": {"count": 2, "shortest_Å": 2.14, "mean_Å": 2.24}, "Si": {"count": 3, "shortest_Å": 2.48, "mean_Å": 2.57}, "Zr": {"count": 5, "shortest_Å": 2.69, "mean_Å": 3.01}}, "charge_e": 0.18, "volume_Å³": 19.3, "moment_μB": 0.0, "atoms_near": "N 0.56 2.07 0.13; N 2.17 -0.21 0.82; Si -0.90 -2.31 0.09; Si -0.83 -1.14 2.12; Si -2.40 0.95 -0.70; Zr -1.12 1.83 1.62; Zr 0.25 -1.12 -2.56; Zr 1.47 1.79 -1.71; Zr 2.23 1.78 1.46; Zr 1.96 -1.92 2.09"}, "moving_most_across_the_top": "the guest", "at_the_end": {"neighbours": {"N": {"count": 3, "shortest_Å": 2.19, "mean_Å": 2.23}, "Si": {"count": 2, "shortest_Å": 2.46, "mean_Å": 2.55}, "Zr": {"count": 7, "shortest_Å": 2.81, "mean_Å": 3.08}}, "charge_e": 0.41, "volume_Å³": 19.1, "moment_μB": 0.0}, "jump_Å": 2.49, "neighbours_left_behind": 5, "other_atoms_that_moved_over_1_Å": [], "band": [[0.0, 0.0], [0.1, 0.07], [0.3, 0.2], [0.7, 0.83], [1.0, 1.11], [1.2, 0.97], [1.7, 1.27], [2.2, 0.76], [2.4, 0.51], [2.5, 0.47], [2.5, 0.66]], "band's_warnings": ["neb_end_point"], "other_bands'_tops_eV": ["1.39", "1.54 (unfinished)", "2.74 (unfinished)"], "moved_with_spin": false, "rise_in_the_cell's_pressure_from_start_to_top_GPa": 1.42}}], "run_times": ["a search for paths on the learned potential PET-MAD-S 1.6 (113 atoms): 4,269 s on 16 vCPUs (AMD EPYC).", "r²SCAN relaxations and elastic bands in our DFT code, for a guest in a void, 15 runs (113 atoms): 43 to 137 s each on one H100.", "searches for saddles and their ends with a learned potential, and not DFT, 7 runs (113 atoms): 72 to 242 s each on one shared H100.", "a search for paths on the learned potential PET-MAD-S 1.6, 2 runs (113 atoms): 1,346 to 1,542 s each on 4 vCPUs (AMD EPYC, Intel Xeon).", "searches for lower electronic states, and single points in r²SCAN, PBEsol and RPBE, in our DFT code, 8 runs (112 to 113 atoms): 29 to 121 s each on one H100.", "r²SCAN relaxation of an element's crystal in our DFT code (1 atoms): 9 s on 8 vCPUs (AMD EPYC).", "PBEsol relaxation of an element's crystal in our DFT code (1 atoms): 7 s on 8 vCPUs (AMD EPYC).", "RPBE relaxation of an element's crystal in our DFT code (1 atoms): 8 s on 8 vCPUs (AMD EPYC).", "searches for lower electronic states, and single points in r²SCAN, PBEsol and RPBE, in our DFT code, 3 runs (112 atoms): 25 to 44 s each on one H200."]}